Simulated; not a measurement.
{"formula": "La3NiFeS7", "space_group": "P6_3", "property": "band gap", "method": {"name": "HSE06, without phonons or spin–orbit coupling", "program": "dft", "known_error": "In our tests on 44 magnetic insulators of 3d metals, HSE06 missed the measured gap, mostly an edge of absorption, by 0.7 eV on average, and was usually too wide."}, "notes": ["HSE06's band edges were sought on its k-mesh, at points where the ground state's bands lie at or near their edges, and where its own levels pointed to a narrower gap. So a place that symmetry doesn't fix is usually taken from those bands, and is only rough.", "HSE06 can open a false gap in a magnetic chalcogenide, pnictide or intermetallic compound of V, Cr, Fe, Co or Ni that is really a metal, or make a real gap far too wide: in one of our tests three times the measured one.", "Coordinates of k are in the reciprocal axes of the conventional cell.", "The remaining notes are on the crystal's structure and ground state.", "r²SCAN can choose the wrong magnetic order, or give one to a crystal that really has none."], "structure": {"cell": {"a": 10.166, "c": 6.031}, "sites": [["La", "6c", 0.145, 0.3739, 0], ["Ni", "2a", 0, 0, 0.2918], ["Fe", "2b", "1/3", "2/3", 0.4176], ["S", "2b", "1/3", "2/3", 0.787], ["S", "6c", 0.0877, 0.2238, 0.5509], ["S", "6c", 0.0979, 0.5778, 0.2798]], "relaxed_in": "r²SCAN", "starting_structure": "a calculated one from the Alexandria database"}, "values": {"band_gap_eV": 2.48, "gap_type": "direct", "valence_top_at": "near k = (0.31, 0.31, 0)", "conduction_bottom_at": "near k = (0.31, 0.31, 0)", "least_direct_gap_eV": 2.48}, "ground_state": {"method": "r²SCAN", "program": "dft", "energy_above_hull_meV_per_atom": 0, "band_gap_eV": 1.37, "magnetic_order": "antiferromagnetic"}, "notes_on_the_results": {"notes": ["The conduction bands are as low at M, to within 0.01 eV."]}, "run_times": {"this_property": ["HSE06 single point with band energies (24 atoms, 16 k-points, bands at 4 k-points, spin-polarised): 2.9 min on 16 vCPUs (AMD EPYC)."]}}